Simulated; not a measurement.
{"formula": "Zr2SiAsS2", "space_group": "P-4m2", "property": "optical response and colour of a metal", "method": {"name": "r²SCAN", "program": "dft", "known_error": "In our tests on 21 metals, its reflectance near 633 nm missed the measured one by 4 percentage points in the median, but by 19 to 28 in copper, TiN and AuAl₂, and in an earlier test by 38 in VN."}, "notes": ["The spectrum is that of independent particles, without local fields or spin–orbit coupling. The free electrons' damping isn't calculated, but taken as 0.1 eV. The transitions between bands are smeared by 0.1 eV, and their lifetimes, which would smooth peaks and dips, are left out.", "A reflectance is a flat surface's at normal incidence, and the colour is that of its mirror reflection in daylight. They and ε are means over polarisations. The film is free-standing and has that mean ε, and the sunlight is AM1.5G. The sphere is far smaller than the wavelength, and a value for a range is a mean over photon energy. The dip is the lowest clear local minimum from 390 to 750 nm, and its place is only rough.", "The lowest plasmon is taken as the first energy at which ε₁ rises through zero with an ε₂ under 2, or under 5 if that zero is sharp. The strongest peak of energy loss can lie far higher. Over 8 eV ε₁ often grazes zero, so the plasmon can be many eV wide, and another zero could have counted. Its energy hasn't been tested against measurement."], "structure": {"cell": {"a": 3.641, "c": 7.982}, "sites": [["Zr", "2g", 0, 0.5, 0.2688], ["Si", "1a", 0, 0, 0], ["As", "1b", 0.5, 0.5, 0], ["S", "2g", 0, 0.5, 0.623]], "relaxed_in": "r²SCAN", "starting_structure": "a calculated one, made by putting other elements into a structure from the Materials Project or the Crystallography Open Database and relaxing it with the learned potential PET-OMat"}, "values": {"unscreened_plasma_energy_of_free_electrons_eV": 4.15, "least_unscreened_plasma_energy_over_polarisations_eV": 1.26, "polarisation_of_plasmon_and_onset": "across c", "lowest_plasmon_eV": 19.64, "interband_onset_eV": null, "reflectance_percent": {"450 nm": 42, "550 nm": 43, "633 nm": 40, "650 nm": 39}, "permittivity_at_633_nm": {"ε1": 9.6, "ε2": 12}, "dip_in_reflectance": {"wavelength_nm": 660, "reflectance_percent": 39}, "interband_ε2": {"0.5 eV": 16, "0.75 eV": 10, "1 eV": 11, "1.25 eV": 15, "1.5 eV": 14, "2 eV": 12, "3 eV": 12, "5 eV": 13}, "colour_CIELAB": {"L*": 71, "a*": -2, "b*": 1, "C*": 2}, "sunlight_absorbed_by_an_opaque_piece_percent": 52, "daylight_through_a_10_nm_film_percent": 31, "width_of_hyperbolic_range_eV": 0.49, "absorption_of_a_small_sphere_in_water_um2_per_um3": {"400 to 700 nm": 12, "700 to 1350 nm": 7.0}, "mean_interband_ε2_from_800_to_2500_nm": 13}, "ground_state": {"method": "r²SCAN", "program": "dft", "energy_above_hull_meV_per_atom": 68, "magnetic_order": "none"}, "notes_on_the_results": {"notes": ["The free electrons' plasma energy is 4.15 eV (5.0 across c and 1.3 along c). The plasmon is given for light polarised across c, where the crystal conducts best. That polarisation's ε₁ first rises through zero at 1.30 eV, but with an ε₂ of 15 that is too damped to count as a plasmon. The lowest zero that is sharp, or has little loss, is the plasmon at 19.64 eV.", "Up to 8 eV, the mean ε₂ of the transitions between bands has local peaks of 14 at 1.4 eV and 14 at 4.2 eV. For light polarised across c, the ε₂ of the transitions between bands is already over 1 at 0.3 eV, the lowest energy that is looked at, so no onset is given. A clear window, in which it stays under 1 just above the plasmon, is looked for only where the plasmon lies under 5 eV.", "The absorption of a small sphere of it in water has no strong, clear peak between 0.5 and 5 eV, but rises to 35 μm² per μm³ by 5 eV. The sphere's plasmon needs ε₁ near −3.5 and a small ε₂.", "From 0.42 eV to 0.91 eV the crystal is hyperbolic: ε₁ is negative for one polarisation and positive for another, and in both larger in size than ε₂. The loss matters least at 0.74 eV, where ε is −33 + 18i across c and 17 + 9.1i along c. Its lower end is set by the positive ε₁, and just beyond it ε is 12 + 12i along c. Its upper end is set by the negative ε₁, and just beyond it ε is −14 + 14i across c."]}, "run_times": {"this_property": ["r²SCAN single point with independent-particle optics (6 atoms, 576 k-points, 71 bands, k·p interpolation between the k-points): 50 s on 4 vCPUs (AMD EPYC)."]}}